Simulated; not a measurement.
{"series": "Capture at the levels of Ni_Si in silicon", "what_changes": "the charge", "about": "These values are gathered from the members' own records, and the series may have further members that aren't given here. A pair of members is compared in the methods that have both. The methods disagree on it if two put it in opposite orders, each by more than any stated margin, and it's otherwise too close to tell if one is within that margin. Signs are counted likewise. A percentage is null where the mean size is within the margin. Agreement between methods doesn't show that they're right.", "quantities": [{"quantity": "the level above the valence band, in eV", "methods_and_checks": ["DFT, in supercells of 120 to 224 sites, with the screened hybrid HSE06, r²SCAN with 1/ε∞ of exact exchange (DD-r²SCAN), the middle-range hybrid HISS and plain r²SCAN. Each has its own band edges and its own curves, along the line between the two charges' minima. A small v is a vacancy. HSE06's levels passed their lab check, missing 55 measured ones, mostly in Si, Ge and GaN, by 0.13 eV on average (10% of the gap), while HISS's and r²SCAN's failed it. HSE06's differences within a host missed by 0.14 eV, nearly their own mean size, its only three in oxides were about 0.4 eV too shallow, and no gate oxide or silicon nitride was checked."], "members": [{"member": "(+1/0)", "note": "Its own record has further notes.", "HSE06": 0.12, "DD-r²SCAN": 0.17, "r²SCAN": 0.08}, {"member": "(0/-1)", "note": "Its own record has further notes.", "HSE06": 0.61, "DD-r²SCAN": 0.6, "HISS": 0.71, "r²SCAN": 0.48}, {"member": "(-1/-2)", "note": "Its own record has further notes. It's outside the gap in r²SCAN.", "HSE06": 1.01, "DD-r²SCAN": 1.02, "HISS": 1.12, "r²SCAN": 0.87}]}, {"quantity": "the mean of the two charges' relaxation energies, in eV", "methods_and_checks": ["DFT, in supercells of 120 to 224 sites, with the screened hybrid HSE06, r²SCAN with 1/ε∞ of exact exchange (DD-r²SCAN), the middle-range hybrid HISS and plain r²SCAN. Each has its own band edges and its own curves, along the line between the two charges' minima. A small v is a vacancy. These missed their lab check: 20 in HSE06, mostly in GaN, were too large by 0.17 eV on average (53% of their mean), as an offset and not a factor, though changes within a host were good to 28%."], "members": [{"member": "(+1/0)", "note": "Its own record has further notes.", "HSE06": 0.15, "DD-r²SCAN": 0.13, "HISS": 0.2, "r²SCAN": 0.1}, {"member": "(0/-1)", "note": "Its own record has further notes.", "HSE06": 0.17, "DD-r²SCAN": 0.14}, {"member": "(-1/-2)", "note": "Its own record has further notes.", "HSE06": 0.13, "DD-r²SCAN": 0.12, "HISS": 0.13, "r²SCAN": 0.1}]}, {"quantity": "the classical barrier to capturing an electron, in eV, where the level is in the gap and the curves give one under 2.5", "methods_and_checks": ["DFT, in supercells of 120 to 224 sites, with the screened hybrid HSE06, r²SCAN with 1/ε∞ of exact exchange (DD-r²SCAN), the middle-range hybrid HISS and plain r²SCAN. Each has its own band edges and its own curves, along the line between the two charges' minima. A small v is a vacancy. These missed their lab check: half of 16 in HSE06 were 0.12 to 2.3 eV where the measured activation energy is under 0.09, so a high one doesn't show that the real capture is slow."], "members": [{"member": "(+1/0)", "note": "Its own record has further notes. HSE06's is not found, as too few points count. DD-r²SCAN's rests on an extended curve."}, {"member": "(0/-1)", "note": "Its own record has further notes. HSE06's, DD-r²SCAN's and r²SCAN's rest on an extended curve."}, {"member": "(-1/-2)", "note": "Its own record has further notes.", "HSE06": 0.0, "DD-r²SCAN": 0.0, "HISS": 0.05}]}, {"quantity": "the classical barrier to capturing a hole, in eV, where the level is in the gap and the curves give one under 2.5", "methods_and_checks": ["DFT, in supercells of 120 to 224 sites, with the screened hybrid HSE06, r²SCAN with 1/ε∞ of exact exchange (DD-r²SCAN), the middle-range hybrid HISS and plain r²SCAN. Each has its own band edges and its own curves, along the line between the two charges' minima. A small v is a vacancy. These missed their lab check: half of 16 in HSE06 were 0.12 to 2.3 eV where the measured activation energy is under 0.09, so a high one doesn't show that the real capture is slow."], "members": [{"member": "(+1/0)", "note": "Its own record has further notes. DD-r²SCAN's and HISS's rest on an extended curve.", "HSE06": 0.0, "DD-r²SCAN": 0.01, "HISS": 0.0, "r²SCAN": 0.0}, {"member": "(0/-1)", "note": "Its own record has further notes. HSE06's is not found, as the level stops moving."}, {"member": "(-1/-2)", "note": "Its own record has further notes. HSE06's is 1.0 to 2.0, by where the extension begins. HISS's rests on an extended curve. In HSE06 the range of the hole's barrier includes an extension from a point at which two orbitals seem to mix, which tends to be too high."}]}]}